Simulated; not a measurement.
{"formula": "NaMo2(PO4)3", "space_group": "C2", "property": "altermagnetism and spin splitting", "method": {"name": "r²SCAN+U (U = 2.7 eV on Mo)", "program": "dft", "known_error": "Its classing of a given order agreed with a second analysis for all 137 antiferromagnets in our tests, so it is as sure as the calculated order and structure."}, "notes": ["The remaining notes are on the crystal's structure and ground state.", "The gap in r²SCAN+U may be too narrow, but a U on Mo or W can also open a gap in a crystal that is really a metal.", "r²SCAN+U can choose the wrong magnetic order, or give one to a crystal that really has none.", "With a U, an order of the d orbitals can distort a crystal far more than it really does."], "values": {"is_altermagnet": false, "largest_spin_moment_within_a_sphere_μB": 1.12, "best_other_order_less_best_altermagnet_meV_per_magnetic_atom": -2.8}, "structure": {"cell": {"a": 15.146, "b": 8.654, "c": 8.919, "beta": 124.48}, "sites": [["Na", "4c", 0.2475, 0, 0.2507], ["Mo", "4c", 0.1058, 0.4968, 0.318], ["Mo", "4c", 0.1056, 0.9974, 0.8186], ["P", "2a", 0, 0.2067, 0], ["P", "2b", 0, 0.2889, 0.5], ["P", "4c", 0.1437, 0.8529, 0.4968], ["P", "4c", 0.1454, 0.64, 0.9983], ["O", "4c", 0.0416, 0.9127, 0.3217], ["O", "4c", 0.0475, 0.5766, 0.8246], ["O", "4c", 0.0614, 0.1894, 0.6719], ["O", "4c", 0.0631, 0.305, 0.174], ["O", "4c", 0.0834, 0.1078, 0.0003], ["O", "4c", 0.0828, 0.3891, 0.4982], ["O", "4c", 0.1459, 0.8828, 0.6662], ["O", "4c", 0.1481, 0.5986, 0.1674], ["O", "4c", 0.1523, 0.6756, 0.4867], ["O", "4c", 0.1523, 0.8171, 0.9948], ["O", "4c", 0.2372, 0.9266, 0.5029], ["O", "4c", 0.2436, 0.5718, 0.011]], "relaxed_in": "r²SCAN+U (U = 2.7 eV on Mo)", "starting_structure": "a measured one from the Crystallography Open Database"}, "ground_state": {"method": "r²SCAN+U", "program": "dft", "energy_above_hull_meV_per_atom": 0, "magnetic_order": "antiferromagnetic"}, "notes_on_the_results": {"notes": ["In the calculated order, spins are opposed in all of the Mo1–Mo1 pairs at 4.68 Å and in all of the Mo2–Mo2 pairs at 4.69 Å. An element's sites are numbered as they come in the structure. The real crystal's pattern can be another.", "It isn't an altermagnet, since a translation takes one spin's atoms to the other's, which makes the two spins' bands the same at every k-point. Of the orders that were searched, the best altermagnet lies 2.8 meV per Mo higher. That compares the best order of each sort on the structure and k-points of the search's rougher runs, and so leaves out what each gains by relaxing.", "The remaining notes are on the crystal's structure and ground state.", "The crystal's relaxation began in space group R-3c with 36 atoms in the primitive cell, and didn't keep that symmetry."]}}